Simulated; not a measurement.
{"formula": "Ta2IrAu", "space_group": "P4/mmm", "property": "Mössbauer parameters", "of": {"nucleus": "193Ir"}, "method": {"name": "r²SCAN", "program": "dft", "known_error": "These runs use's own PAW data, which differ from the ground state's."}, "notes": ["Spin–orbit coupling is left out, which can move the gradients at and beside Ta, Ir and Au. In our tests it moved some heavy elements' by next to nothing, and Bi's in Bi₂Se₃ by over half."], "structure": {"cell": {"a": 2.849, "c": 8.156}, "sites": [["Ta", "2g", 0, 0, 0.2347], ["Ir", "1c", 0.5, 0.5, 0], ["Au", "1d", 0.5, 0.5, 0.5]], "relaxed_in": "r²SCAN", "starting_structure": "a calculated one from the Alexandria database"}, "values": {"sites": {"Ir": {"isomer_shift_mm_per_s": 0.98, "quadrupole_splitting_mm_per_s": -1.09, "Vzz_1e21_V_per_m2": -7.08, "asymmetry": 0, "Vzz_axis": "along c"}}}, "ground_state": {"method": "r²SCAN", "program": "dft", "energy_above_hull_meV_per_atom": 69, "magnetic_order": "none"}, "notes_on_the_results": {"notes": ["The parameters are for atoms at rest. Velocities are for the γ ray of 73 keV. The splitting has the sign of eQVzz, for the ground level's tabulated quadrupole moment Q of +751 mb (Stone, IAEA, INDC(NDS)-0833, 2021).", "By Löwdin's projections in the DFT code, Ir's d orbitals hold 7.86 electrons, and dxy + dx²−y² − (dxz + dyz)/2 − dz² is +0.06, with z along the axis of Vzz. These counts move charge from anions to cations, so they compare only between sites with like neighbours, and to about 0.03 electron. A positive imbalance makes Vzz more positive, but uneven p orbitals, which aren't counted, often outweigh it.", "The isomer shift is against Ir metal, from the density at the nucleus by a straight line that is fitted to the measured shifts of 7 sites. So few sites make the known error itself unsure, and five of them are complex ions, which we calculated in salts of our own choice."]}, "run_times": {"this_property": ["r²SCAN single point with electric field gradients (4 atoms, 15,138 k-points): 83 s on 4 vCPUs (Intel Xeon).", "r²SCAN single point with electric field gradients on a coarser k-mesh as a check (4 atoms, 5,600 k-points): 44 s on 4 vCPUs (Intel Xeon).", "r²SCAN single point (4 atoms, 3,240 k-points): 14 s on 4 vCPUs (AMD EPYC).", "Together these used 9.4 vCPU-minutes."]}}